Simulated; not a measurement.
{"formula": "Sr3VN3", "space_group": "Cmcm", "property": "band gap under pressure", "method": {"name": "r²SCAN, from cells of slightly less and more volume with the shape and atoms relaxed, at 0 K", "program": "dft", "known_error": "In our tests of r²SCAN on nine mostly stiff crystals without moments, the gap's dE/d ln V was on average 1.0 eV from the measured one and its dE/dP 7 meV per GPa, though a soft crystal's error per GPa can be many times that."}, "caution": "Some of these results are doubtful; see the notes after them.", "structure": {"cell": {"a": 8.889, "b": 10.87, "c": 5.413}, "sites": [["Sr", "4c", 0, 0.1093, 0.25], ["Sr", "8g", 0.208, 0.384, 0.25], ["V", "4c", 0, 0.7012, 0.25], ["N", "4c", 0, 0.8691, 0.25], ["N", "8g", 0.1833, 0.6292, 0.25]], "relaxed_in": "r²SCAN", "starting_structure": "a calculated one from the Open Quantum Materials Database"}, "values": {"gap_slope_with_pressure_meV_per_GPa": -0.9, "gap_slope_with_log_volume_eV": 0.07, "least_direct_gap_slope_with_log_volume_eV": 1.27, "hydrostatic_bulk_modulus_GPa": 76.9}, "ground_state": {"method": "r²SCAN", "program": "dft", "energy_above_hull_meV_per_atom": 65, "band_gap_eV": 1.06, "magnetic_order": "none"}, "notes_on_the_results": {"notes": ["With 2% less and more volume (steps of 0.02 in ln V), and the shape and atoms relaxed, the pressure changes by +1.61 and −1.47 GPa, which is a bulk modulus of 76.9 GPa. Each 1% of volume changes a by 0.37%, b by 0.33% and c by 0.30%.", "The r²SCAN gap changes by −2 meV when squeezed and by +1 meV when stretched, so dE/d ln V is 0.07 eV and dE/dP is −0.9 meV per GPa.", "The least direct gap changes by −27 meV when squeezed and by +24 meV when stretched, so its dE/d ln V is 1.27 eV and its dE/dP is −16.5 meV per GPa.", "A slope of under 1 eV in the volume is within the method's error, so even its sign is unsure.", "The remaining notes are on the crystal's structure and ground state.", "At its size, the gap in r²SCAN is typically 20 to 40% too narrow, by our tests, and can be under half the real one."]}, "run_times": {"this_property": ["r²SCAN relaxation in a fixed cell, 6 runs (14 atoms, 180 k-points): from 12 s (2 steps) to 25 s (5 steps) on 16 vCPUs (AMD EPYC), summing to 99 s.", "r²SCAN single point with band energies, 3 runs (14 atoms, 48 k-points): from 9 s (bands at 20 k-points) to 12 s (bands at 47 k-points) on 4 vCPUs (AMD EPYC), summing to 30 s.", "Together these used 28 vCPU-minutes."]}}